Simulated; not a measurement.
{"formula": "La5Ta2O12", "space_group": "C2/m", "property": "refractive index and optical absorption", "method": {"name": "r²SCAN by independent particles, moved to HSE06's gap, without excitons, local fields, phonons or spin–orbit coupling", "program": "dft", "known_error": "We have no test on magnets, and in our tests on 54 other crystals with direct gaps over 1.2 eV, it missed the refractive index measured below the gap by 3% on average."}, "notes": ["In a magnet one shift for all transitions is crude, and those within an ion's own shell, which colour many such crystals, are missing. r²SCAN misplaces the f levels of La, so the transitions from or to them are unreliable.", "Spin–orbit coupling, which is left out, may change the gap and this spectrum.", "The onsets share the error of HSE06's gap. We have no test on such magnets, and in our tests on 44 magnetic insulators of 3d metals HSE06 missed the measured gap by 0.7 eV on average.", "The remaining notes are on the crystal's structure and ground state.", "r²SCAN can choose the wrong magnetic order, or give one to a crystal that really has none."], "caution": "Some of these results are doubtful; see the notes after them.", "structure": {"cell": {"a": 12.988, "b": 6.112, "c": 7.846, "beta": 107.43}, "sites": [["La", "2a", 0, 0, 0], ["La", "4i", 0.3072, 0, 0.1406], ["La", "4i", 0.3077, 0, 0.6685], ["Ta", "4h", 0, 0.2348, 0.5], ["O", "4i", 0.0014, 0, 0.6844], ["O", "4i", 0.499, 0, 0.6717], ["O", "8j", 0.156, 0.2494, 0.0788], ["O", "8j", 0.1576, 0.2606, 0.5777]], "relaxed_in": "r²SCAN", "starting_structure": "a calculated one from the Alexandria database"}, "values": {"refractive_index_at_long_wavelengths": 2.16, "electronic_permittivity": 4.66, "refractive_index_at_589_nm": 1.97, "refractive_index_at_589_nm_by_polarisation": {"along b": 1.78, "along c": 1.98, "perpendicular to the bc plane": 2.14}, "birefringence_at_long_wavelengths": 0.331, "birefringence_at_589_nm": 0.356, "abbe_number": null, "onset_of_direct_absorption_at_1_per_μm_eV": 1.69, "onset_above_band_gap_eV": 0.02, "onset_of_direct_absorption_at_10_per_μm_eV": 1.69, "direct_absorption_at_589_nm_per_μm": 0.11, "efficiency_of_an_ideal_solar_cell_0.5_μm_thick_by_direct_absorption_percent": 14.4}, "ground_state": {"method": "r²SCAN", "program": "dft", "energy_above_hull_meV_per_atom": 38, "magnetic_order": "antiferromagnetic"}, "notes_on_the_results": {"notes": ["Every transition is moved up by 0.78 eV, which makes the least direct gap 1.69 eV, as in HSE06. That is also its band gap, to within 0.02 eV.", "The transition across r²SCAN's least direct gap is weak: its Kane energy 2|p|²/m is 0.26 eV, as a mean over polarisations. No transition at that point up to 3.0 eV higher has a mean Kane energy of 1 eV. But absorption is strong just above that gap, so the transition across the least direct gap doesn't describe the edge.", "Some polarisation reaches 1 per μm at 1.69 eV, and each has done so by 2.30 eV. But they don't all reach it at once until 3.21 eV.", "Up to 9 eV, the mean ε₂, smoothed, has peaks of 2.5 at 3.0 eV and 5.2 at 7.2 eV.", "Light of 589 nm lies above the direct gap, so the index there is the real part of a complex one, which we haven't tested and which can change fast with the wavelength. The mean index rises by 0.6632 from 656 to 486 nm, for an Abbe number of 1.5, which doesn't count, since the crystal absorbs at or near those wavelengths.", "Sunlight (AM1.5G) offers 23.4 mA/cm² above the band gap of 1.67 eV, of which a film 500 nm thick on a mirror, with no reflection at its front, absorbs 11.6. With only the radiative loss of a perfect absorber with that gap, a film's efficiency would be 14.4%.", "The remaining notes are on the crystal's structure and ground state.", "Where a spin is spread over several atoms, as here, the gap in r²SCAN was typically about half of HSE06's in our tests."]}, "run_times": {"this_property": ["HSE06 single point with band energies (38 atoms, 18 k-points, bands at 6 k-points, spin-polarised): 15 min on 32 vCPUs (AMD EPYC).", "r²SCAN single point with independent-particle optics, 2 runs (38 atoms, 72 k-points, spin-polarised): 4.3 min (1 k-point for the optics, 190 empty bands) and 90 min (262 empty bands) on 16 vCPUs (AMD EPYC).", "Together these used 33 vCPU-hours."]}}